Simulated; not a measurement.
{"formula": "V8Ga3", "space_group": "C2/m", "property": "magnetocrystalline anisotropy and orbital moments", "method": {"name": "r²SCAN with spin–orbit coupling, in the projected form, by second variation, summed by tetrahedra, without the spins' canting", "program": "dft", "known_error": "On 20 ferromagnetic metals in our tests, given their measured structures and orders, it had the measured easy direction for 16 and the anisotropy constant within a factor of two for 10, but another order can reverse its sign. r²SCAN has no unique form for spins that can tilt. On 60 random magnets with small cells, in the DFT code but with smearing, older PAW data and coarser k-meshes, the spin–orbit part in its multicollinear form, which we trust less, differed from the projected form's by a median of 21%, and had the other sign for 6."}, "notes": ["In the calculated order, spins are opposed in all of the V1–V3 pairs at 2.61 Å and in all of the V3–V3 pairs at 2.62 Å. An element's sites are numbered as they come in the structure. The real crystal's pattern can be another.", "The anisotropy is for 0 K, and includes the dipolar energy. We haven't tested the orbital moments against measurements.", "The remaining notes are on the crystal's structure and ground state.", "r²SCAN can give a metal moments that are too large, or that the real one lacks, and can choose the wrong order."], "values": {"anisotropy_constant_MJ_per_m3": 0.073, "anisotropy_energy_meV_per_magnetic_atom": 0.012, "easy_axis": "[201]", "hard_axis": "[−0.47 0 1]", "direction_is_clear_of_the_k_point_error": true, "orbital_moments_μB": {"spins along [201]": {"V1": -0.013, "V2": -0.012, "V3": -0.022, "V4": -0.003}, "spins along b": {"V1": -0.013, "V2": -0.01, "V3": -0.019, "V4": -0.002}}}, "structure": {"cell": {"a": 9.059, "b": 3.218, "c": 10.696, "beta": 104.45}, "sites": [["V", "4i", 0.1598, 0, 0.2655], ["V", "4i", 0.265, 0, 0.9055], ["V", "4i", 0.3639, 0, 0.5484], ["V", "4i", 0.4473, 0, 0.1787], ["Ga", "2a", 0, 0, 0], ["Ga", "4i", 0.1051, 0, 0.6419]], "relaxed_in": "r²SCAN", "starting_structure": "a calculated one from the Alexandria database"}, "ground_state": {"method": "r²SCAN", "program": "dft", "energy_above_hull_meV_per_atom": 65, "magnetic_order": "antiferromagnetic"}, "notes_on_the_results": {"notes": ["Spin–orbit coupling is added to the collinear state by second variation. In r²SCAN the spin moments within atomic spheres are V1 ±0.86, V2 ±0.62, V3 ±1.17, V4 ±0.16 μB.", "The easiest direction is [201]. Spins along b cost 0.0115 meV per magnetic atom more, and along [−0.47 0 1], the hardest, 0.0152. The barrier between the first two is K = 0.073 MJ/m³, to within about 0.030 from the k-points and how they are summed.", "In meV per magnetic atom, the energy along b less that along [201] is made of +0.0110 from spin–orbit coupling in second variation with smearing, +0.0007 from removing the smearing and −0.0001 from the dipolar fields between the atoms (without a sample's shape). Half the change in each element's spin–orbit energy is V +0.0076, Ga +0.0033. That splits what two elements cause together equally between them, and would add up to the first part if second order were exact.", "Orbital moments are means over a site's atoms, projected on orthogonalised (Löwdin) atomic orbitals, in second variation, and positive where parallel to the atom's spin.", "The dipolar part is summed over the spin density of the run without spin–orbit coupling. It leaves out each atom's field on itself, taking an atom to be all the points that lie nearest to it. With touching spheres as the atoms, it would be +0.0002 meV per magnetic atom, in place of −0.0001.", "In its projected form, r²SCAN sees the spin density only along the direction that is being tested, so a tilt of the spins away from that direction has no exchange field. Symmetry lets the spins cant when they lie along some of these directions. The projected form leaves out the energy of that canting, which can exceed the whole anisotropy, and reverse its sign.", "The finest k-mesh has 2,304 points. The directions' energies are summed on it by tetrahedra, which have no smearing but converge more slowly with the k-mesh. The density, the spin and orbital moments and the elements' shares have a Gaussian smearing of 0.1 eV. The PAW data and the cutoff, of 429 eV, are the defaults of the DFT code."]}, "run_times": {"this_property": ["r²SCAN single point (11 atoms, 288 k-points, spin-polarised): 46 s on 8 vCPUs (Intel Xeon).", "NumPy and SciPy, dipolar sum over the spin density: 4 s on 8 vCPUs (Intel Xeon).", "r²SCAN single point with force-theorem magnetic anisotropy, continued from the converged state (11 atoms, 288 k-points, 2,304-point k-mesh for the non-self-consistent bands, spin-polarised): 7.1 min on 8 vCPUs (Intel Xeon).", "Together these used 64 vCPU-minutes."]}}